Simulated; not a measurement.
{"fragment": "CCHCHC", "formula": "C4H2", "face": "Ir(111)", "about": "Part of a network of reactions for the thermal atomic layer deposition of Ir on itself. The slab was cut from the crystal at rev-vdW-DF2's lattice (a = 3.859 Å), and is 11.1 Å thick, with its lowest 67% of atoms held. In rev-vdW-DF2's tests of this slab with Cl, CO and an adatom, a finer k-mesh than the energies' moved an energy of adsorption by up to 0.02 eV (1.0%), a wider cell (where the site was the same) by 0.05 eV (2.3%), and more held layers by 0.06 eV (2.9%), where the percentages are of those energies' mean size.", "method": "Plane-wave PAW DFT. rev-vdW-DF2 made the structures and vibrations, from starts that learned potentials proposed, and r²SCAN+rVV10, optB88-vdW and RPBE are single points on those structures. optB88-vdW is close kin to rev-vdW-DF2, so their agreement shows little, and RPBE has no dispersion, so it binds large fragments too weakly. A star marks what is adsorbed. Each fragment is alone in its cell on a clean face, where a film that grows is crowded and rough. Energies are electronic, with no zero-point energy unless they say so. The slab is Ir96, with its lowest 64 atoms held, in a cell of 1.03 nm² by 27.5 Å, with a dipole correction. Its k-mesh is 2×2 shifted for structures and 3×3 shifted for energies, which are extrapolated from a Gaussian smearing of 0.2 eV. Each energy had a search for lower electronic states. rev-vdW-DF2's also tested for a magnet, and the other methods have spin only where it found one. Free molecules and solids were relaxed in rev-vdW-DF2 too, in cells and meshes of their own, and each method has one cutoff for them and the slab. Atoms count as bonded within 1.22 times the sum of their covalent radii plus 0.1 Å, and hollows of different stacking aren't told apart. Wavenumbers are with the slab held still, so by the reduced mass the stretch of a bond to one of its atoms is too low, by up to about half where that atom is much the lighter.", "search": "The learned potential PET-MAD relaxed 56 starts, which were made by docking it at random sites. It then tried 32 changes to the lowest. Another learned potential relaxed 96 more starts. DFT relaxed 3 of the proposed structures.", "known_errors": ["Against 9 binding energies of H, O and small molecules on Ru, Rh and Ir, derived from measurements, the mean absolute error was 0.33 eV (29% of the mean size) in rev-vdW-DF2, 0.49 (43%) in r²SCAN+rVV10, 0.33 (29%) in optB88-vdW and 0.29 (25%) in RPBE. In rev-vdW-DF2, all of them were too strong. RPBE's error is mostly that of NH₃ and two alkanes, which it binds too weakly or not at all. In rev-vdW-DF2, 7 differences between them of over 0.2 eV (0.61 on average) were 25% off, and 100% had the right sign. So rev-vdW-DF2 missed our pass mark (0.2 eV and 25%, with differences under 50% off and 85% right in sign). Trends between faces are barely tested. No measured case had a halogen, a precursor or a large ligand, or was on Mo or a compound.", "A random 75 early fragments were searched again, about three times as hard and from another seed. In rev-vdW-DF2 that found a state over 0.1 eV lower (3% of a mean formation energy) in 6 of them, by at most 0.8 eV. The larger ones among them had had about 50 to 65 starts on PET-MAD, where later ones have 112."], "first_starts_that_became_something_else_on_PET-MAD": {"cyclo[CCCHCH]*": 1, "CHCCHC*": 1}, "formation_energy_eV": {"reaction": "4 CH4(g) → CCHCHC* + 7 H2(g)", "rev-vdW-DF2": 3.77, "r²SCAN+rVV10": 4.08, "optB88-vdW": 3.99, "RPBE": 5.19, "range": "1.42 eV, 33% of their mean size (0.31 eV without RPBE)", "signs": "agree"}, "in_rev-vdW-DF2": {"bonded": "C to 3 Ir (×2); C to 1 Ir (×2)", "bonds_to_the_slab_Å": {"C1–Ir(s)": [2.0, 2.02, 2.09], "C2–Ir(s)": [2.28], "C4–Ir(s)": [2.29], "C6–Ir(s)": [2.01, 2.01, 2.09]}, "own_bonds_Å": {"C1–C2": 1.44, "C2–H3": 1.09, "C2–C4": 1.49, "C4–H5": 1.09, "C4–C6": 1.44}, "bader_charge_e": -0.67, "bader_charges_e": {"C1": -0.38, "C2": -0.04, "H3": 0.08, "C4": -0.04, "H5": 0.08, "C6": -0.38}, "work_function_eV": {"clean": 5.75, "with_it": 5.12}, "d_band_centre_of_the_bonded_atoms_when_clean_eV": -2.13, "largest_move_of_a_slab_atom_Å": 0.15, "wavenumbers_cm-1": "242 270 388 400 487 527 532 582 753 782 843 944 1109 1154 1242 1321 3069 3081", "poses_and_their_eV_above_it_on_the_structures_mesh": [["C to 3 Ir (×2); C to 1 Ir (×2)", 0.0], ["C to 3 Ir (×2); C to 1 Ir (×2)", 0.08], ["C to 3 Ir (×2)", 0.17]], "structure_Å": "C1 0.00 0.00 1.31; C2 -1.15 0.00 2.16; H3 -1.32 -0.73 2.95; C4 -1.89 1.29 2.16; H5 -2.61 1.52 2.95; C6 -1.32 2.28 1.30; Ir(s) -1.44 -0.88 0.08; Ir(s) 0.09 1.57 0.04; Ir(s) 1.39 -0.87 0.15; Ir(s) -2.81 1.50 0.08; Ir(s) -1.38 3.92 0.14"}, "run_times": ["a search for a fragment's poses with the learned potential PET-MAD (102 atoms): 221 s on 16 vCPUs (AMD EPYC).", "relaxations with a learned potential, and not DFT (102 atoms): 14 s on one shared H100.", "rev-vdW-DF2 relaxation of a slab, 4 runs (96 to 102 atoms): 58 to 103 s each on 16 vCPUs (AMD EPYC).", "rev-vdW-DF2 single point on a slab, with a search for lower electronic states, 3 runs (96 to 102 atoms): 30 to 457 s each on 16 vCPUs (AMD EPYC).", "r²SCAN+rVV10 single point on a slab, with a search for lower electronic states, 2 runs (96 to 102 atoms): 206 to 212 s each on 16 vCPUs (AMD EPYC).", "optB88-vdW single point on a slab, with a search for lower electronic states, 2 runs (96 to 102 atoms): 52 to 70 s each on 16 vCPUs (AMD EPYC).", "RPBE single point on a slab, with a search for lower electronic states, 2 runs (96 to 102 atoms): 39 to 48 s each on 16 vCPUs (AMD EPYC).", "rev-vdW-DF2 force constants of an adsorbate by finite differences in the DFT code (102 atoms): 802 s on 16 vCPUs (AMD EPYC)."]}